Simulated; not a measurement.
{"formula": "Ti3O3N2", "space_group": "Cmcm", "property": "vacancy", "of": {"defect": "Ti vacancy", "site": ["Ti", "4c", 0, 0.1992, 0.25], "charge": 0}, "method": {"name": "r²SCAN supercell, relaxed in a fixed cell", "program": "our DFT code", "known_error": "In 25 pure metals the vacancy's energy was 0.3 eV from the measured one on average and up to 1.1 eV off, and five vacancies other than O's in compounds with a gap were 0.2 to 1.1 eV too low; no alloy or metallic compound was checked, and of magnetic compounds only two oxides, whose O vacancies were 0.3 and 0.9 eV too high."}, "notes": ["It is in a supercell of 96 atoms that repeats every 10.5 Å.", "In the compound the chemical potential of Ti is at most its element's, and wherever it is lower, the vacancy costs less by as much.", "Only the neutral defect was calculated, though in a crystal with a gap a charged one may cost less.", "An element's sites are numbered in the order in which the structure lists them.", "The remaining notes are on the crystal's structure and ground state.", "The gap in r²SCAN is typically 20 to 30% too narrow, by our tests."], "caution": "Some of these results are doubtful; see the notes after them.", "structure": {"cell": {"a": 3.814, "b": 9.749, "c": 9.833}, "sites": [["Ti", "4c", 0, 0.1992, 0.25], ["Ti", "8f", 0, 0.1433, 0.5528], ["O", "4c", 0, 0.7511, 0.25], ["O", "8f", 0, 0.0449, 0.118], ["N", "8f", 0, 0.3071, 0.0772]], "relaxed_in": "r²SCAN", "starting_structure": "a calculated one from the Materials Project"}, "values": {"formation_energy_with_its_atom_put_in_its_element_eV": 8.72, "element_as": "ω-Ti (space group P6/mmm, lower in r²SCAN than its usual form)", "change_of_net_moment_muB": 0.0, "is_lower_by_another_search": true}, "ground_state": {"method": "r²SCAN", "program": "our DFT code", "energy_above_hull_meV_per_atom": 14, "magnetic_order": "none"}, "notes_on_the_results": {"notes": ["Those differ slightly, which adds to the error of any difference between the runs, and can by itself fail a check.", "Of the sites that DFT relaxed, the cheapest is Ti1. With no atom moved, it would take 15.02 eV in a run without spin, and perhaps far less with spin. In the unrelaxed cell, electrons or holes crowd the bands, for which our own rough estimate has taken 0.43 eV off. Without such corrections, relaxing gains 6.73 eV.", "Relaxing moves the nearest atoms: 4 O by 0.10 to 0.26 Å outwards; 2 N by 0.34 Å inwards. That counts only the distance from the site, and the whole move is up to 1.22 Å. The distances that shorten by 0.4 Å or more, to under 3.6 Å, are 1 N–N from 3.40 to 1.18 Å, 4 N–Ti from 4.14 to 3.13 Å and 4 N–O from 4.24 to 3.28 Å.", "The crystal's gap in r²SCAN is 1.86 eV, and the vacancy leaves 2.0 electrons in it, about 1.3 eV above the valence band.", "A learned potential (PET-OMat) gave DFT its first guesses. It also pushed the atoms around this vacancy to look for other minima, and the lowest that it reached in that way led DFT to the form that counts. Such a search can miss a still lower one. 19 further starting structures for DFT had a new bond or two between the vacancy's anions, or one anion moved into the empty site. Those gave no clearly lower form. Also relaxed: Ti2 from a starting structure with bonded anions, 0.66 eV higher (its largest move is N's 1.49 Å, its shortest new contact is N–N at 1.18 Å and its highest filled level lies about 1.1 eV above the valence band); Ti2 from a pushed guess, 0.70 eV higher (its largest move is N's 1.12 Å, its shortest new contact is N–N at 1.21 Å and its highest filled level lies about 0.9 eV above the valence band); Ti2 from a starting structure with an anion in the empty site, 1.68 eV higher (its largest move is O's 1.47 Å, its shortest new contact is N–O at 1.21 Å and its highest filled level lies about 0.5 eV above the valence band); Ti1 from a starting structure with bonded anions, 2.04 eV higher; Ti1 from a starting structure with an anion in the empty site, 2.06 eV higher; Ti1 from a starting structure with bonded anions, 2.87 eV higher; Ti1 from a starting structure with bonded anions, 3.09 eV higher; Ti1 from a starting structure with an anion in the empty site, 3.18 eV higher; Ti1 from the undistorted crystal, 3.90 eV higher; Ti2 from a starting structure with bonded anions, 3.98 eV higher; Ti2 from a starting structure with an anion in the empty site, 4.32 eV higher; Ti2 from a starting structure with bonded anions, 4.57 eV higher; and 3 more.", "Our separate study of its charges, by VASP in the same functional, gave the neutral vacancy 8.26 eV against its element. So a lower form may have been missed here, though that study's supercell and single k-point may account for a few tenths of an eV."]}, "run_times": {"this_property": ["The learned potential PET-OMat, relaxations of a supercell with a vacancy (95 atoms, 2 defect positions): 93 s on 16 vCPUs (AMD EPYC).", "Our DFT code, r²SCAN relaxation in a fixed cell, 30 runs (8 k-points): from 43 s (96 atoms, 6 steps) to 3.5 min (95 atoms, spin-polarised, 12 steps) on 16 vCPUs (AMD EPYC), summing to 55 min.", "Our DFT code, r²SCAN single point, 54 runs (95 atoms): from 29 s (8 k-points) to 3.4 min (8 k-points, spin-polarised) on 16 vCPUs (AMD EPYC), summing to 66 min.", "Our DFT code, r²SCAN single point, 2 runs (16 atoms): 10 s (48 k-points) and 17 s (108 k-points) on 4 vCPUs (AMD EPYC).", "Our DFT code, r²SCAN single point (95 atoms, 8 k-points, spin-polarised): 3.2 min on 16 vCPUs (AMD EPYC).", "Together these used 34 vCPU-hours.", "Its runs, timed or not, include those on the perfect crystal, but not any shared ones behind its element's energy."]}}